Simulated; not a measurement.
{"formula": "YNiRhSi2", "space_group": "I-4m2", "property": "electric field gradients and quadrupole couplings", "method": {"name": "r²SCAN", "program": "our DFT code", "known_error": "In our tests on 74 crystals, none a known magnet or with a U, 83 quadrupole couplings lay typically 10% from the measured ones, but small ones can be far off, and in four salts with nearly degenerate d orbitals Fe's Mössbauer splittings were mostly 1.6 to 3 times too large."}, "notes": ["The gradients are for atoms at rest. Vzz is the tensor's principal value of largest size. A coupling is the size of eQVzz/h, for the isotope's tabulated quadrupole moment Q (Stone, IAEA, INDC(NDS)-0833, 2021).", "The gradient at Ni is less sure than the known error says. In our repeats of gradients over 0.3 × 10²¹ V/m² that passed our other checks, our DFT code's and VASP's sizes differed by over a quarter at 17 of 48 sites of Ni and 12 of 44 of Ir, against 4% of all others.", "The gradients are those of the magnetic state, whose order, uneven filling of the orbitals or slight distortion can give a site a gradient or an asymmetry that the structure's symmetry forbids. Where it makes a site's atoms differ, the largest is given. An NQR line leaves out the hyperfine field of that order, which would split it."], "caution": "Some of these results are doubtful; see the notes after them.", "values": {"sites": {"Y": {"Vzz_1e21_V_per_m2": -0.84, "asymmetry": 0.01}, "Ni": {"Vzz_1e21_V_per_m2": -1.11, "asymmetry": 0.01, "Vzz_axis": "along c", "isotope": "61Ni", "quadrupole_coupling_size_MHz": 4.36, "highest_NQR_line_MHz": 2.18}, "Rh": {"Vzz_1e21_V_per_m2": -3.59, "asymmetry": 0.02}, "Si": {"Vzz_1e21_V_per_m2": -1.37, "asymmetry": 0.95}}}, "structure": {"cell": {"a": 3.967, "c": 9.887}, "sites": [["Y", "2a", 0, 0, 0], ["Ni", "2c", 0, 0.5, 0.25], ["Rh", "2d", 0, 0.5, 0.75], ["Si", "4e", 0, 0, 0.3782]], "relaxed_in": "r²SCAN", "starting_structure": "a calculated one from the Open Quantum Materials Database"}, "ground_state": {"method": "r²SCAN", "program": "our DFT code", "energy_above_hull_meV_per_atom": 39, "magnetic_order": "antiferromagnetic", "kind_of_order_is_decided_in_this_method": false}, "notes_on_the_results": {"notes": ["By Löwdin's projections, Ni's d orbitals hold 8.84 electrons, and dxy + dx²−y² − (dxz + dyz)/2 − dz² is −0.07, with z along the axis of Vzz. These counts move charge from anions to cations, so they compare only between sites with like neighbours, and to about 0.03 electron. A positive imbalance makes Vzz more positive, but uneven p orbitals, which aren't counted, often outweigh it.", "At Y, Rh and Si, a coarser mesh of k-points may change the gradient by up to a quarter, or by 0.04 × 10²¹ V/m² where it is small.", "Where the asymmetry is near 1, Vzz's sign and axis say little.", "The remaining notes are on the crystal's structure and ground state.", "The magnetic order is undecided, since the lowest states are too close to rank with confidence. DFT often gives a metal weak moments that the real one lacks, so this one's may not be real."]}, "run_times": {"this_property": ["Our DFT code, r²SCAN single point with electric field gradients, 2 runs (10 atoms, spin-polarised): 85 s (1,344 k-points) and 1.7 min (2,640 k-points) on 16 vCPUs (AMD EPYC).", "Our DFT code, r²SCAN single point (10 atoms, 600 k-points, spin-polarised): 66 s on 16 vCPUs (AMD EPYC).", "Together these used 68 vCPU-minutes."]}}